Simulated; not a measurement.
{"formula": "Pd5Sn7", "space_group": "I4mm", "property": "relaxed structure and formation energy", "method": {"name": "r²SCAN", "program": "dft", "known_error": "On alloys and other crystals with few anions or none in our tests, it missed measured formation enthalpies by 0.05 eV per atom and volumes by 1.5% on average. Its competing phases and elements may have used any of our builds. Put on one zero, their energies agreed within 0.13 meV per atom in nine of ten, but about one magnetic run in fifty ended in another state."}, "notes": ["A learned potential took the relaxation's first steps, and DFT finished it. No distortion of lower symmetry was looked for, except any that an order of spins or orbitals brings, so the crystal may be unstable against one.", "The values with spin–orbit coupling rest on a further run, with no atom moved. All the others leave it out.", "The hull is built from a list of measured and predicted phases of these elements, in the same method. Most of those were relaxed by a learned potential and then loosely by DFT, which in a few left the potential's cell as it was.", "In our tests the cohesive energies of 22 transition metals missed by 0.4 eV per atom on average, and a compound carries its elements' errors in proportion.", "The states at the Fermi level are averaged over about 0.1 eV.", "A label such as Pd1 counts that element's sites, in the structure's order.", "The formation energy is relative to fcc Pd (ferromagnetic in r²SCAN, unlike the real metal; the moments lower that metal by about 10 meV per Pd atom) and grey Sn.", "r²SCAN puts grey tin, the reference for Sn, about 0.1 eV per atom too far below white tin, the metal (against the real difference in Mehl et al., arXiv:2010.07168). So a metal's formation energy can be about 0.1 eV too high for each Sn atom, as our fit to measured intermetallics also finds, with a wide scatter. That changes its energy above the hull only where elemental Sn is a competing phase."], "caution": "Some of these results are doubtful; see the notes after them.", "values": {"formation_energy_eV_per_atom": -0.374, "energy_above_hull_meV_per_atom": 47, "cohesive_energy_eV_per_atom": 3.98, "band_gap_eV": 0.0, "states_at_fermi_level_per_eV_per_atom": 0.32, "unenhanced_sommerfeld_coefficient_mJ_per_K2_per_mol_of_atoms": 0.76, "density_g_per_cm3": 8.95, "volume_Å3_per_atom": 21.08, "magnetic_order": "none", "formation_energy_with_spin_orbit_eV_per_atom": -0.367, "band_gap_with_spin_orbit_eV": 0.0, "states_at_fermi_level_with_spin_orbit_per_eV_per_atom": 0.32, "dimensions_of_bonding": 3, "is_polar": true, "nearest_neighbours_Å": {"Pd–Sn": 2.57}, "neighbours": {"Pd1": "5 Sn (1 at 2.57 and 4 at 2.66 Å) and 4 Pd at 3.15 Å", "Pd2": "7 Sn at 2.75 to 2.88 Å and 3 Pd (2 at 3.02 and 1 at 3.15 Å)", "Sn1": "5 Pd (1 at 2.57 and 4 at 2.76 Å)", "Sn2": "4 Pd (2 at 2.75 and 2 at 2.81 Å) and 6 Sn (4 at 3.17 and 2 at 3.32 Å)", "Sn3": "5 Pd (1 at 2.66, 2 at 2.76 and 2 at 2.88 Å) and 4 Sn (2 at 3.17 and 2 at 3.42 Å)"}, "lowest_mixture_of_other_formulas": [{"formula": "PdSn2", "space_group": "Fm-3m", "share_of_atoms": 0.5, "formation_energy_eV_per_atom": -0.338, "structure_is_by_analogy": true}, {"formula": "PdSn", "space_group": "Pnma", "share_of_atoms": 0.5, "formation_energy_eV_per_atom": -0.503, "structure_is_from": "the Materials Project"}], "energy_above_that_mixture_meV_per_atom": 47}, "structure": {"cell": {"a": 8.735, "c": 6.632}, "sites": [["Pd", "2a", 0, 0, 0], ["Pd", "8d", 0.2445, 0, 0.3487], ["Sn", "2a", 0, 0, 0.6127], ["Sn", "4b", 0, 0.5, 0.1058], ["Sn", "8c", 0.2153, 0.2153, 0.0215]], "relaxed_in": "r²SCAN", "before_relaxation": {"source": "a calculated one from the Alexandria database", "space_group": "I4mm", "cell": {"a": 8.825, "c": 6.661}, "sites": [["Pd", "2a", 0, 0, 0], ["Pd", "8d", 0.2433, 0, 0.3415], ["Sn", "2a", 0, 0, 0.6096], ["Sn", "4b", 0, 0.5, 0.101], ["Sn", "8c", 0.2152, 0.2152, 0.012]]}}, "notes_on_the_results": {"notes": ["The PdSn₂ in the mixture lies 7 meV per atom below a measured form, which is in space group I4_1/acd (COD 1536200).", "Another structure of this formula, one from the Materials Project in space group C2, lies 4 meV per atom below the crystal, which counts as a tie, and has nearly the same volume.", "No lower state came from starting with parallel spins."]}, "run_times": {"relaxation_and_ground_state": ["The learned potential PET-MAD, first guess at the structure, which DFT may not use (12 atoms): 16 s on 4 vCPUs (AMD EPYC).", "r²SCAN single point, 5 runs (12 atoms): from 17 s (160 k-points, light settings) to 35 s (160 k-points, spin-polarised, light settings) on 4 vCPUs (Intel Xeon), summing to 2.4 min.", "r²SCAN relaxation (12 atoms, 192 k-points, 6 steps): 8 s on 16 vCPUs (AMD EPYC).", "r²SCAN single point with band energies (12 atoms, 192 k-points, bands at 94 k-points): 32 s on 16 vCPUs (Intel Xeon).", "r²SCAN single point with density of states (12 atoms, 5×5×5 k-mesh, 10×10×10 k-mesh for the density of states): 17 s on 16 vCPUs (AMD EPYC).", "r²SCAN+SOC single point with density of states (12 atoms, 5×5×5 k-mesh, 10×10×10 k-mesh for the density of states): 2.2 min on 16 vCPUs (Intel Xeon).", "Together these used 62 vCPU-minutes."]}}